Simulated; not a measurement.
{"formula": "Zr6ZnAs2", "space_group": "P-62m", "property": "Bader charges", "method": {"name": "r²SCAN, with Bader's analysis of the density", "program": "our DFT code", "known_error": "In our tests on over 100 crystals, our DFT code's and VASP's mean charges of an element differed by 0.01 e in the median, and by about 0.3 e at most, in perchlorates, where our DFT code's match a calculation with all the electrons."}, "notes": ["A Bader charge is not an oxidation state: in a salt it's usually smaller, and in an alloy it also counts how the atoms share the space.", "Our own script averages the atoms' charges, and gives any maximum of the density on a bond between two like atoms of a non-metal or metalloid to those atoms.", "Electrons between the atoms, as in an electride, count as an atom's unless the density has a maximum there."], "structure": {"cell": {"a": 7.432, "c": 3.778}, "sites": [["Zr", "3f", 0.4129, 0, 0], ["Zr", "3g", 0.7476, 0, 0.5], ["Zn", "1a", 0, 0, 0], ["As", "2d", "1/3", "2/3", 0.5]], "relaxed_in": "r²SCAN", "starting_structure": "a calculated one from the Alexandria database"}, "values": {"mean_charges_e": {"Zr": 0.92, "Zn": -1.75, "As": -1.89}, "mean_basin_volumes_Å3": {"Zr": 18.1, "Zn": 20.8, "As": 25.8}}, "ground_state": {"method": "r²SCAN", "program": "our DFT code", "energy_above_hull_meV_per_atom": 21, "magnetic_order": "none"}, "run_times": {"this_property": ["Our DFT code, r²SCAN single point with Bader charges (9 atoms, 637 k-points): 39 s on 4 vCPUs (AMD EPYC)."]}}